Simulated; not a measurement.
{"series": "on bare Rh(111): WF₆ loses one F after another, the first as it arrives from the gas", "what_changes": "the number of ligands already lost", "about": "These values are gathered from the members' own records, and the series may have further members that aren't given here. A pair of members is compared in the methods that have both. The methods disagree on it if two put it in opposite orders, each by more than any stated margin, and it's otherwise too close to tell if one is within that margin. Signs are counted likewise. A percentage is null where the mean size is within the margin. Agreement between methods doesn't show that they're right.", "quantities": [{"quantity": "the largest rise on the whole way from the reactants to the products, any desorption included, in eV", "methods_and_checks": [{"for": ["0"], "about": "Plane-wave PAW DFT on slabs in the DFT code, with no zero-point terms. A learned potential proposed the structures, r²SCAN+rVV10 converged them, and any other method is a single point on those. This sort of step missed our check against measurements. Against 10 barriers from the gas to the dissociation of H₂, CH₄ and NH₃ on elemental metals, derived from experiments, r²SCAN+rVV10 was off by 0.34 eV on average (55% of their mean size), and too low in 9. Of 24 differences over 0.3 eV between those cases, r²SCAN+rVV10 had the right sign in 24, and was off by 0.26 eV (35%) on average. Most of the references are for a rigid face, where ours relaxes. That of H₂ on Ru is on the way in from the gas, where ours is a later saddle. No precursor was checked. RPBE has no dispersion term, so can put a state that dispersion binds, as it does a large adsorbed molecule, far too high. The methods' agreement is therefore also counted without it."}, {"for": ["1"], "about": "Plane-wave PAW DFT on slabs in the DFT code, with no zero-point terms. A learned potential proposed the structures, r²SCAN+rVV10 converged them, and any other method is a single point on those. This sort of step hasn't been checked against measurements. Where 17 of our saddles' energies from the gas were set against experiments, mostly for small molecules on silicon and metals, r²SCAN+rVV10 was off by 0.38 eV on average (70% of their mean size), and too low in 16. On the same structures the error was 0.30 eV (55%) in rev-vdW-DF2, 0.28 eV (51%) in RPBE. The methods' agreement is therefore also counted without them."}], "members": [{"member": "0", "note": "Its own record lists a doubt. One of its bonds parts where no saddle was located, so its value may be too low. Its saddle is very loose, or another motion's.", "r²SCAN+rVV10": 0.31, "rev-vdW-DF2": 0.28, "RPBE": 1.7}, {"member": "1", "note": "Its own record lists a doubt.", "r²SCAN+rVV10": 0.41, "rev-vdW-DF2": 0.44, "RPBE": 0.51}], "agreement": {"margin": 0.03, "rev-vdW-DF2 against r²SCAN+rVV10": {"on_each_member's_sign": {"agree": 2, "disagree": 0}, "on_each_pair's_order": {"agree": 1, "disagree": 0}, "mean_difference": 0.0, "mean_absolute_difference_as_percent_of_the_mean_size": 8.3, "mean_absolute_difference_in_changes_between_members_as_percent_of_their_mean_size": 60.0}, "RPBE against r²SCAN+rVV10": {"on_each_member's_sign": {"agree": 2, "disagree": 0}, "on_each_pair's_order": {"agree": 0, "disagree": 1}, "mean_difference": 0.745, "mean_absolute_difference_as_percent_of_the_mean_size": 206.9, "mean_absolute_difference_in_changes_between_members_as_percent_of_their_mean_size": 1290.0}}}, {"quantity": "the reaction energy, in eV", "methods_and_checks": [{"for": ["0"], "about": "Plane-wave PAW DFT on slabs in the DFT code, with no zero-point terms. A learned potential proposed the structures, r²SCAN+rVV10 converged them, and any other method is a single point on those. This sort of step missed our check against measurements. Against 10 barriers from the gas to the dissociation of H₂, CH₄ and NH₃ on elemental metals, derived from experiments, r²SCAN+rVV10 was off by 0.34 eV on average (55% of their mean size), and too low in 9. Of 24 differences over 0.3 eV between those cases, r²SCAN+rVV10 had the right sign in 24, and was off by 0.26 eV (35%) on average. Most of the references are for a rigid face, where ours relaxes. That of H₂ on Ru is on the way in from the gas, where ours is a later saddle. No precursor was checked. RPBE has no dispersion term, so can put a state that dispersion binds, as it does a large adsorbed molecule, far too high. The methods' agreement is therefore also counted without it."}, {"for": ["1"], "about": "Plane-wave PAW DFT on slabs in the DFT code, with no zero-point terms. A learned potential proposed the structures, r²SCAN+rVV10 converged them, and any other method is a single point on those. This sort of step hasn't been checked against measurements. Where 17 of our saddles' energies from the gas were set against experiments, mostly for small molecules on silicon and metals, r²SCAN+rVV10 was off by 0.38 eV on average (70% of their mean size), and too low in 16. On the same structures the error was 0.30 eV (55%) in rev-vdW-DF2, 0.28 eV (51%) in RPBE. The methods' agreement is therefore also counted without them."}], "members": [{"member": "0", "note": "Its own record lists a doubt.", "r²SCAN+rVV10": -0.65, "rev-vdW-DF2": -0.06, "RPBE": 1.22}, {"member": "1", "note": "Its own record lists a doubt.", "r²SCAN+rVV10": 0.08, "rev-vdW-DF2": 0.13, "RPBE": 0.08}], "agreement": {"margin": 0.03, "rev-vdW-DF2 against r²SCAN+rVV10": {"on_each_member's_sign": {"agree": 2, "disagree": 0}, "on_each_pair's_order": {"agree": 1, "disagree": 0}, "mean_difference": 0.32, "mean_absolute_difference_as_percent_of_the_mean_size": 87.7, "mean_absolute_difference_in_changes_between_members_as_percent_of_their_mean_size": 74.0}, "RPBE against r²SCAN+rVV10": {"on_each_member's_sign": {"agree": 1, "disagree": 1}, "on_each_pair's_order": {"agree": 0, "disagree": 1}, "mean_difference": 0.935, "mean_absolute_difference_as_percent_of_the_mean_size": 256.2, "mean_absolute_difference_in_changes_between_members_as_percent_of_their_mean_size": 256.2}}}]}